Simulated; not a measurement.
{"formula": "K2AgVS4", "space_group": "Fddd", "property": "relaxed structure and ground state", "method": {"name": "r²SCAN+rVV10", "program": "dft", "in_general": "The crystal is relaxed with density functional theory in a plane-wave PAW code, using r²SCAN+rVV10, with spin. That is r²SCAN, a meta-GGA functional, with the nonlocal rVV10 term for dispersion forces. DFT starts from a learned potential's guess (PET-MAD or PET-OMat) where that lies near the starting structure, and from the starting structure too where the guess goes far. A few collinear magnetic orders are tried wherever a moment survives, and the relaxation keeps the starting symmetry unless such an order lowers it. All this is at 0 K, for perfectly ordered crystals, without zero-point energy, spin–orbit coupling or a Hubbard U."}, "values": {"volume_Å3_per_atom": 25.32, "density_g_per_cm3": 2.99, "formation_energy_eV_per_atom": -1.106, "cohesive_energy_eV_per_atom": 3.89, "band_gap_eV": 1.53, "least_direct_gap_eV": 1.61, "magnetic_order": "none"}, "structure": {"origin_choice": 2, "cell": {"a": 5.765, "b": 12.811, "c": 21.943}, "sites": [["K", "16g", 0.125, 0.125, 0.443], ["Ag", "8a", 0.125, 0.125, 0.125], ["V", "8b", 0.125, 0.125, 0.625], ["S", "32h", 0.0787, 0.2733, 0.9332]], "relaxed_in": "r²SCAN+rVV10", "starting_structure": "a measured one from the Crystallography Open Database", "before_relaxation": {"space_group": "Fddd", "origin_choice": 2, "cell": {"a": 5.807, "b": 12.939, "c": 22.296}, "sites": [["K", "16g", 0.125, 0.125, 0.4442], ["Ag", "8a", 0.125, 0.125, 0.125], ["V", "8b", 0.125, 0.125, 0.625], ["S", "32h", 0.0781, 0.2739, 0.9324]]}}, "measured": ["Measured at an unlisted temperature: a = 5.807 Å, b = 12.939 Å and c = 22.296 Å (Bensch and Dürichen, Chemische Berichte, 1996; COD 1509426). The relaxed volume is 3.3% smaller. In the measured cell, the relaxed fractional coordinates put every atom within 0.03 Å of its measured place."], "notes_on_the_results": {"notes": ["Relaxed K₂AgVS₄: space group Fddd, 16 atoms in the primitive cell, 25.32 Å³ per atom, 2.99 g/cm³", "Neighbours: K has 8 S at 3.23 to 3.68 Å. Ag has 4 S at 2.50 Å and 2 V at 2.88 Å [AgS₄ tetrahedron, angles 94 to 119°]. V has 4 S at 2.17 Å and 2 Ag at 2.88 Å [VS₄ tetrahedron, angles 106 to 114°]. S has 1 V at 2.17 Å, 1 Ag at 2.50 Å (V–S–Ag 76°) and 4 K at 3.23 to 3.68 Å. The shortest K–Ag distance is 3.82 Å and K–V 3.82 Å.", "Formation energy: −1.106 eV per atom, from bcc K (space group Im-3m), fcc Ag (space group Fm-3m), bcc V (space group Im-3m) and orthorhombic S₈ (space group Fddd).", "Magnetism: no moments survive from a start with parallel spins.", "Band gap (r²SCAN+rVV10): 1.53 eV, indirect, from a point near k = (0.49, 0, 0) to Γ. The least direct gap is 1.61 eV, at a point near k = (0.49, 0, 0). Here k is in the reciprocal axes of the conventional cell."]}, "run_times": {"this_calculation": ["r²SCAN+rVV10 single point (16 atoms, 20 k-points, spin-polarised): 15 s on 4 vCPUs (AMD EPYC).", "r²SCAN+rVV10 single point (16 atoms, 120 k-points): 30 s on 16 vCPUs (Intel Xeon).", "r²SCAN+rVV10 relaxation (16 atoms, 20 k-points, 6 steps): 17 s on 16 vCPUs (AMD EPYC).", "r²SCAN+rVV10 single point with band energies, 3 runs (16 atoms, 32 k-points): from 5 s (bands at 22 k-points) to 12 s (bands at 43 k-points) on 16 vCPUs (AMD EPYC), summing to 23 s.", "Together these used 20 vCPU-minutes."]}}